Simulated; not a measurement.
{"formula": "V5C2", "space_group": "C2/c", "property": "electric field gradients and quadrupole couplings", "method": {"name": "r²SCAN", "program": "dft", "known_error": "In our tests on 74 crystals, 83 quadrupole couplings of various elements lay typically 10% from the measured ones, and within 25% four times in five, though small ones can be far off."}, "notes": ["The gradients are for atoms at rest. Vzz is the tensor's principal value of largest size. A coupling is the size of eQVzz/h, for the isotope's tabulated quadrupole moment Q (Stone, IAEA, INDC(NDS)-0833, 2021). A site's number counts its element's sites in the structure's order."], "caution": "Some of these results are doubtful; see the notes after them.", "values": {"sites": {"V1": {"Vzz_1e21_V_per_m2": -2.11, "asymmetry": 0.43, "Vzz_axis": "at 59° to its shortest bond (to C)", "isotope": "51V", "quadrupole_coupling_size_MHz": 2.66, "highest_NQR_line_MHz": 0.558}, "V2": {"Vzz_1e21_V_per_m2": -4.89, "asymmetry": 0.41, "Vzz_axis": "towards a neighbouring C", "isotope": "51V", "quadrupole_coupling_size_MHz": 6.15, "highest_NQR_line_MHz": 1.29}, "V3": {"Vzz_1e21_V_per_m2": 4.25, "asymmetry": 0.97, "Vzz_axis": "at 53° to its shortest bond (to C)", "isotope": "51V", "quadrupole_coupling_size_MHz": 5.34, "highest_NQR_line_MHz": 1.03}, "C": {"Vzz_1e21_V_per_m2": 0.92, "asymmetry": 0.41}}}, "structure": {"cell": {"a": 11.271, "b": 4.96, "c": 5.338, "beta": 97.32}, "sites": [["V", "4e", 0, 0.0835, 0.25], ["V", "8f", 0.0913, 0.416, 0.9213], ["V", "8f", 0.2162, 0.1081, 0.2942], ["C", "8f", 0.1053, 0.2102, 0.5849]], "relaxed_in": "r²SCAN", "starting_structure": "a calculated one from the Alexandria database"}, "ground_state": {"method": "r²SCAN", "program": "dft", "energy_above_hull_meV_per_atom": 42, "magnetic_order": "none"}, "notes_on_the_results": {"notes": ["By Löwdin's projections, V1's d orbitals hold 3.95 electrons, and dxy + dx²−y² − (dxz + dyz)/2 − dz² is −0.19, with z along the axis of Vzz; V2's d orbitals hold 3.94 electrons, and dxy + dx²−y² − (dxz + dyz)/2 − dz² is 0.00, with z along the axis of Vzz; V3's d orbitals hold 3.92 electrons, and dxy + dx²−y² − (dxz + dyz)/2 − dz² is +0.10, with z along the axis of Vzz. These counts move charge from anions to cations, so they compare only between sites with like neighbours, and to about 0.03 electron. A positive imbalance makes Vzz more positive, but uneven p orbitals, which aren't counted, often outweigh it.", "At C, a coarser mesh of k-points may change the gradient by up to a quarter, or by 0.04 × 10²¹ V/m² where it is small.", "Where the asymmetry is near 1, Vzz's sign and axis say little."]}, "run_times": {"this_property": ["r²SCAN single point with electric field gradients, 2 runs (14 atoms): 11 s (640 k-points) and 24 s (1,296 k-points) on 16 vCPUs (AMD EPYC).", "r²SCAN single point (14 atoms, 640 k-points): 17 s on 16 vCPUs (AMD EPYC).", "Together these used 14 vCPU-minutes."]}}